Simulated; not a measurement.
{"formula": "SrZnSnF6", "space_group": "P312", "property": "second-order optical susceptibility", "method": {"name": "r²SCAN perturbation theory to third order, for the electrons at low frequency with the ions held", "program": "The DFT code, with our own scripts for the figures over directions", "known_error": "In our tests on 17 crystals with gaps over 1.5 eV in r²SCAN, a main entry was typically 15% from the one measured with infrared light and at worst 3 times it, in NaNO₂, and small entries were far rougher."}, "notes": ["The response has local fields but no excitons, and keeps r²SCAN's own gap, which is about 3.8 eV on its k-mesh, though a mesh can miss the band edges.", "d is half of χ⁽²⁾, in Voigt's notation with x along a and z along c. Symmetry, and Kleinman's at low frequency, gives the entries that aren't listed, and all change sign in the inverted crystal.", "A powder's d is Kurtz and Perry's root mean square over orientations, which ignores phase matching. The largest d is a size, without its sign.", "Miller's ratio is the powder's d over the cube of the mean linear susceptibility.", "A direction in square brackets is a lattice vector's.", "The values leave out spin–orbit coupling.", "The remaining notes are on the crystal's structure and ground state.", "The gap of a halide in r²SCAN is typically 25 to 35% too narrow, by our tests."], "caution": "Some of these results are doubtful; see the notes after them.", "values": {"powder_d_pm_per_V": 0.4, "largest_d_with_pump_and_harmonic_polarised_alike_pm_per_V": 0.57, "light_polarised_for_that_d": "along [1 −1 0]", "d_pm_per_V": {"d22": -0.57}, "refractive_indices_for_light_polarised": {"across c": 1.642, "along c": 1.629}, "miller_ratio_pm_per_V": 0.083}, "structure": {"cell": {"a": 5.808, "c": 4.974}, "sites": [["Sr", "1a", 0, 0, 0], ["Zn", "1c", "1/3", "2/3", 0], ["Sn", "1f", "2/3", "1/3", 0.5], ["F", "6l", 0.0329, 0.3791, 0.2282]], "relaxed_in": "r²SCAN", "starting_structure": "a calculated one from the Alexandria database"}, "ground_state": {"method": "r²SCAN", "program": "dft", "energy_above_hull_meV_per_atom": 151, "magnetic_order": "none"}, "notes_on_the_results": {"notes": ["A vibration at Γ is imaginary, at 79i cm⁻¹, so in r²SCAN the crystal would distort, unless zero-point motion or heat holds it. The values are for the structure as it stands."]}, "run_times": {"this_property": ["r²SCAN DFPT Raman tensors and χ⁽²⁾ with their ground state (9 atoms, 36 k-points, 80-point k-mesh for the density and further k-points of its own for the field's response): 41 s on 16 vCPUs (Intel Xeon)."]}}